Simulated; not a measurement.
{"property": "capture of carriers at a defect's level", "host": "wurtzite ZnO", "formula": "ZnO", "space_group": "P6_3mc", "defect": "Sn on a site of Zn next to an interstitial H", "symbol": "Sn_Zn–H_i", "level": "(+2/+1)", "series": ["Capture at the levels of Sn_Zn–H_i in wurtzite ZnO", "Capture at the (+2/+1) level of Sn_Zn in wurtzite ZnO, alone and with a neighbouring defect", "Capture at the (+2/+1) level of H_i in wurtzite ZnO, alone and with a neighbouring defect"], "method": "Every value is calculated by DFT, and not measured, in our plane-wave PAW DFT code. Each is under its method's name: the screened hybrid HSE06; DD-r²SCAN, which is r²SCAN with a share of 1/ε∞ = 0.229 of unscreened exact exchange; the middle-range hybrid HISS; or plain r²SCAN, whose gap is too narrow. The cell has 140 sites, on r²SCAN's lattice, with one mean-value k-point and smooth cutoffs centred on 510 eV (HSE06 and HISS) and 540 eV (DD-r²SCAN and r²SCAN). Each charge's start came from a search of many sites, shapes and spins in r²SCAN and HSE06, on an earlier build. HSE06 relaxed those starts. To find two states that a downhill path joins, one charge's structure is then given the other charge and relaxed. Each method relaxed both states at those spins, and followed each along the line through the minima, with closed shells kept unpolarised. Lower electronic states were searched for at both minima's structures, and not at the other points. The points take a looser SCF tolerance than the default, which moved a test's energy by under 0.2 meV. Where the carrier leaves its orbital on the defect, the difference of the two curves is extended as a straight line. Levels have Kumagai and Oba's correction (Phys. Rev. B 89, 195205), and count from that method's own band edges. The ions beyond the cell are added, as a second vibration that a point charge displaces, to the relaxation energies, Huang–Rhys factors, light, barriers and cross-sections. Cross-sections follow Alkauskas, Yan and Van de Walle (Phys. Rev. B 90, 075202), on each method's anharmonic curves. All take HSE06's electron–phonon coupling with the bands within 26 meV of the edge, uncorrected for the cell's charge, and a point charge's Sommerfeld factor at HSE06's harmonic mean mass. That analysis is by our own code. There is no spin–orbit coupling, dispersion term, vibrational entropy or narrowing of the gap by vibrations.", "lab_check": {"result": "This kind missed most of the marks that were set before it was compared with measurements. Only its levels passed. The figures are HSE06's, mostly for Si, Ge and GaN, and no gate oxide or silicon nitride was checked.", "levels": "Passed in HSE06 and DD-r²SCAN, and missed in the other two. 55 of 57 were found, and missed by 0.13 eV on average (10% of the gap), and by up to 0.67. DD-r²SCAN's missed by 0.13, HISS's by 0.18 and r²SCAN's by 0.28. Differences within a host missed by 0.14 eV, which is 90% of their mean size, though those over 0.2 eV had the right sign in 93% of pairs. The only three in oxides (Ga₂O₃ and ZnO) were all about 0.4 eV too shallow (34 to 71% of their depth). HSE06's gaps of GaN and AlN are 8% too narrow, and the other hybrids' 5 to 16% too wide. Oxides' gaps may be further off.", "relaxation_energies": "Missed. 20 were too large by 0.17 eV on average (53% of the measured mean), as an offset and not a factor, and the other hybrids' were larger still. In GaN about 0.07 eV of that comes from how the measured ones are defined. Changes within a host were good to 28%, and those over 0.1 eV had the right sign in 96% of pairs. Ten phonon energies were 37% too low, largely as they leave out the ions beyond the cell.", "light": "Missed. All 16 energies were too low, by 0.45 eV on average (17%; DD-r²SCAN's missed by 12% and HISS's by 11%) and by up to 1.3 in ZnO, though changes over 0.2 eV within a host all had the right sign. Ten widths in GaN were within 11% on average, but their order was unreliable.", "cross_sections": "Missed badly. 30 of 44 got a value. The 16 that release under three times their relaxation energy were off by a median factor of 10, and by up to 10⁵. The other 14 were off by a median factor of about 6,000, and by up to 10¹⁰ or more, nearly all too low, as were all 7 at attractive centres.", "barriers": "Missed. The cross-sections' own had a value for only 11, which missed by 0.02 eV on average, or as much as their size. Of the 16 classical barriers on the curves, 8 were under 0.1 eV, and the rest were 0.12 to 2.3 eV. So a high barrier or a small cross-section here doesn't show that the real capture is slow."}, "known_error": "A random sample, of 69 levels of 25 defects, was repeated in HSE06 in a cell about twice as large, at one k-point. In gaps over 2 eV the levels moved by 0.3% of the gap on average, the relaxation energies by 1.5% of their mean and the barriers by 5% of theirs. In narrower gaps those were 1.3%, 7% and 27%, the last mostly in a few cases. Cross-sections typically moved under twofold, but at worst by over 10⁵ (in Ge). By the later, fuller set of those repeats, about one in nine distances between the minima, and one in seven Huang–Rhys factors, moved by 10% or more. Searching 26 crossings in all coordinates changed their barriers by about 20% of their mean, and lowered 5 by over 0.1 eV. In a small cell, VASP's HSE06 repeated 172 sums of the two relaxation energies to 0.3% of their mean in the wider gaps, and to 0.5% in the narrower. In one more it ended in another electronic state, and was 55% higher. A barrier that rests on an extended curve is rough. Searching 61 defects again, with three times the random moves, found a lower state at 7 of their 183 stable charges (4%).", "definitions": "Q is the mass-weighted distance along the straight line from the higher charge's minimum (x = 0) to the lower's (x = 1). A charge's relaxation energy is its energy at the other's structure above its own minimum. Its phonon energy is from the cell's curvature along Q about that minimum, and its Huang–Rhys factor counts the phonons in its relaxation. A barrier on the curves is the least classical energy at which the two states meet, with the carrier at its band's edge. Tunnelling or a crossing off the line can make a real activation energy far lower, and a repulsive centre's field adds to it. Marcus's is (released − λ)²/4λ, for the mean relaxation energy λ, where the two are within twofold. A capture is inverted if it releases more than the final charge's relaxation energy. Light's energies are vertical ones, between the level and that band's edge. They're given where they lie in the gap and both charges keep the carrier on the defect, and don't show that it glows. A width is at half height, for a Gaussian. It takes one vibration along the line for all those in the cell, and so is narrower than they would give wherever soft and stiff ones both take part. A cross-section is for direct capture by many phonons alone, into one final structure, and is the coefficient over √(3kT/m), with the density-of-states mass. It leaves out capture through excited or hydrogen-like states, other vibrations, Auger capture and light, so a real one can be far larger. The carrier is taken to be in its band, though many oxides trap holes by themselves. A host's atom between the sites, with an empty site beside it, has sometimes just swung aside by about 1 Å, with its bonds whole. A small v is a vacancy.", "notes_with_values_in_HSE06_unless_they_name_another_method": ["Some of these results are doubtful; see the notes after them."], "band_gap_eV": {"HSE06": 2.54, "DD-r²SCAN": 3.35, "HISS": 3.46, "r²SCAN": 1.26}, "level_above_valence_band_eV": {"HSE06": 0.91, "DD-r²SCAN": 1.36, "HISS": 1.45, "r²SCAN": 0.06}, "distance_between_the_minima_u½Å": {"HSE06": 2.77, "DD-r²SCAN": 2.73, "HISS": 2.74, "r²SCAN": 2.61}, "longest_move_of_an_atom_Å": {"HSE06": 0.32, "DD-r²SCAN": 0.31, "HISS": 0.32, "r²SCAN": 0.29}, "part_of_each_relaxation_energy_from_ions_beyond_the_cell_eV": 0.21, "states": [{"charge": 2, "net_spin_μB": 1, "structure_in_HSE06": "One Sn lies on a 4-fold site of Zn, with 4 O at 2.00 to 2.53 Å. One H lies between the sites, with 1 O at 0.98 Å. Those two atoms are 3.51 Å apart.", "relaxation_is_a_rough_one_from_an_extended_curve_in": "r²SCAN", "relaxation_energy_eV": {"HSE06": 0.84, "DD-r²SCAN": 0.89, "HISS": 0.97, "r²SCAN": 0.64}, "phonon_energy_meV": {"HSE06": 26, "DD-r²SCAN": 28, "HISS": 29, "r²SCAN": 24}, "Huang_Rhys_factor": {"HSE06": 27.0, "DD-r²SCAN": 28.0, "HISS": 29.0, "r²SCAN": 21.0}}, {"charge": 1, "net_spin_μB": 0, "structure_in_HSE06": "One Sn lies on a 4-fold site of Zn, with 3 O at 2.08 to 2.09 Å. One H lies between the sites, with 1 O at 0.97 Å. Those two atoms are 3.72 Å apart.", "relaxation_energy_eV": {"HSE06": 0.88, "DD-r²SCAN": 0.92, "HISS": 1.02, "r²SCAN": 0.72}, "phonon_energy_meV": {"HSE06": 29, "DD-r²SCAN": 30, "HISS": 31, "r²SCAN": 27}, "Huang_Rhys_factor": {"HSE06": 27.0, "DD-r²SCAN": 27.0, "HISS": 29.0, "r²SCAN": 22.0}}], "electron_capture": {"reaction": "Sn_Zn–H_i(+2) + e⁻ → Sn_Zn–H_i(+1)", "centre": "attractive", "energy_released_eV": {"HSE06": 1.63, "DD-r²SCAN": 1.99, "HISS": 2.01, "r²SCAN": 1.2}, "barrier_rests_on_an_extended_curve_in": "DD-r²SCAN, HISS and r²SCAN", "barrier_on_the_curves_eV": {"r²SCAN": 0.08}, "Marcus's_barrier_eV": {"HSE06": 0.17, "DD-r²SCAN": 0.33, "HISS": 0.26, "r²SCAN": 0.1}, "emitted_light_eV": {"HSE06": 0.75, "DD-r²SCAN": 1.07, "HISS": 0.99, "r²SCAN": 0.48}, "its_width_at_0_K_eV": {"HSE06": 0.41, "DD-r²SCAN": 0.42, "HISS": 0.45, "r²SCAN": 0.38}, "absorbed_light_that_frees_the_carrier_eV": {"HSE06": 2.47, "DD-r²SCAN": 2.87, "HISS": 2.99}, "doubts_on_the_cross_section": "A value over 1.7e-13 cm² passes what s-wave scattering allows at 300 K, so it only shows that the capture is very fast.", "direct_multiphonon_cross_section_at_300_K_cm²": {"HSE06": 2.1e-14, "DD-r²SCAN": 2.4e-16, "HISS": 1.7e-15, "r²SCAN": 3.8e-13}, "its_range_among_the_hybrids_in_decades": 1.9, "in_HSE06": {"coupling_eV_per_u½Å": 0.14, "coupling_taken_at": "Sn_Zn–H_i(+1)", "Sommerfeld_factor_at_300_K": 18.0, "coefficient_at_300_K_cm³_per_s": 5e-07, "cross_section_cm²": {"150 K": 1.1e-14, "450 K": 4.3e-14}, "its_activation_energy_near_300_K_eV": 0.04}}, "hole_capture": {"reaction": "Sn_Zn–H_i(+1) + h⁺ → Sn_Zn–H_i(+2)", "centre": "repulsive", "energy_released_eV": {"HSE06": 0.91, "DD-r²SCAN": 1.36, "HISS": 1.45, "r²SCAN": 0.06}, "barrier_on_the_curves_eV": {"HSE06": 0.0, "DD-r²SCAN": 0.08, "HISS": 0.07}, "Marcus's_barrier_eV": {"HSE06": 0.0, "DD-r²SCAN": 0.06, "HISS": 0.05, "r²SCAN": 0.14}, "emitted_light_eV": {"HSE06": 0.07, "DD-r²SCAN": 0.48, "HISS": 0.47}, "absorbed_light_that_frees_the_carrier_eV": {"HSE06": 1.79, "DD-r²SCAN": 2.28, "HISS": 2.47, "r²SCAN": 0.78}, "direct_multiphonon_cross_section_at_300_K_cm²": {"HSE06": 4.9e-18, "DD-r²SCAN": 6.9e-19, "HISS": 8.2e-19, "r²SCAN": 1.1e-20}, "its_range_among_the_hybrids_in_decades": 0.9, "in_HSE06": {"coupling_eV_per_u½Å": 0.011, "coupling_taken_at": "Sn_Zn–H_i(+2)", "Sommerfeld_factor_at_300_K": 0.0015, "coefficient_at_300_K_cm³_per_s": 4.4e-11, "cross_section_cm²": {"150 K": 7.7e-19, "450 K": 1.1e-17}, "its_activation_energy_near_300_K_eV": 0.06}}, "agreement_between_methods": {"the_level_lies": {"in the gap's lower half": "HSE06, DD-r²SCAN, HISS and r²SCAN"}, "the_lower_barrier_on_the_curves_is": {"the hole's": "HSE06, DD-r²SCAN and HISS", "the electron's": "r²SCAN"}, "the_electron's_capture_is": {"inverted": "HSE06, DD-r²SCAN, HISS and r²SCAN"}, "the_hole's_capture_is": {"inverted": "HSE06, DD-r²SCAN and HISS", "not inverted": "r²SCAN"}, "range_of_λ_among_the_hybrids_as_percent_of_its_mean": 15}, "atoms_in_HSE06": {"orbital_that_takes_the_carrier": "By Löwdin's projections at x = 0.5 and one k-point, which can make like atoms differ, it has 44% on Sn1 (mostly s), 10% on O4 (mostly p), 8% on O2 (mostly p) and 8% on O3 (mostly p), and 4% on the half of the atoms that is furthest from the defect.", "bonds_and_near_distances_that_change_most_Å_from_+2_to_+1": ["O1–Sn1 2.534 → 2.750", "O3–Sn1 2.004 → 2.080", "O2–Sn1 2.004 → 2.080", "Zn3–O1 2.112 → 2.037", "O4–Sn1 2.017 → 2.091", "Zn2–O1 2.097 → 2.026"], "columns": "atom | place at x = 0, in Å from the defect's middle | move to x = 1, in Å | moments at x = 0 and 1, in μB | Bader charges likewise", "nearest_atoms": ["Sn1 | 0.00 1.68 0.52 | 0.00 -0.12 0.01 | 0.40 0.00 | 1.92 1.46", "H1 | 0.00 -1.68 -0.52 | 0.00 -0.27 -0.17 | 0.01 0.00 | 0.58 0.55", "O1 | 0.00 -0.73 -0.27 | 0.00 -0.29 -0.14 | 0.07 0.00 | -1.30 -1.26", "O2 | -1.62 2.70 -0.06 | 0.01 0.05 0.02 | 0.10 0.00 | -1.28 -1.32", "O3 | 1.62 2.70 -0.06 | -0.01 0.04 0.02 | 0.10 0.00 | -1.28 -1.32", "O4 | 0.00 1.76 2.53 | 0.00 0.06 0.07 | 0.11 0.00 | -1.28 -1.32", "O5 | 1.62 -3.00 -0.09 | 0.03 -0.06 0.00 | 0.00 0.00 | -1.31 -1.31", "O6 | -1.62 -3.00 -0.09 | -0.03 -0.06 0.00 | 0.00 0.00 | -1.31 -1.31", "Zn1 | 1.83 -1.20 0.64 | -0.08 0.00 -0.04 | 0.01 0.00 | 1.30 1.29", "Zn2 | -1.83 -1.20 0.64 | 0.08 0.00 -0.04 | 0.01 0.00 | 1.30 1.29", "Zn3 | 0.00 -0.19 -2.31 | 0.00 0.00 0.04 | 0.01 0.00 | 1.30 1.30", "Zn4 | 0.00 -3.94 0.57 | 0.00 -0.02 0.00 | 0.00 0.00 | 1.31 1.30"]}, "curves_in_HSE06": {"columns": "x | Q in u½Å | the cell's energy in eV above its own minimum, of Sn_Zn–H_i(+2) | of Sn_Zn–H_i(+1). Brackets mark a point that the curve leaves out, as one charge's electrons are changing their state there or before it, and a dash one that wasn't obtained.", "points": ["-2.62 | -7.27 | 2.316 | –", "-1.69 | -4.69 | 1.198 | (2.746)", "-1.00 | -2.77 | 0.556 | (2.014)", "-0.47 | -1.30 | 0.134 | 1.302", "0.00 | 0.00 | 0.000 | 0.674", "0.25 | 0.69 | 0.040 | 0.395", "0.50 | 1.39 | 0.160 | 0.181", "0.75 | 2.08 | 0.359 | 0.046", "1.00 | 2.77 | 0.633 | 0.000", "1.44 | 3.99 | 1.273 | 0.146", "1.88 | 5.23 | (1.993) | 0.602", "2.35 | 6.51 | – | 1.398", "2.83 | 7.86 | – | 2.595"]}, "host_crystal": {"primitive_cell_Å": ["3.2354 0.0000 0.0000", "-1.6177 2.8020 0.0000", "0.0000 0.0000 5.2115"], "supercell_matrix": [[2, 4, -1], [1, -3, -1], [-4, -3, -1]], "nearest_image_Å": 12.4, "means_over_directions_in_r²SCAN": {"optical_permittivity": 4.36, "static_permittivity": 9.08, "mean_longitudinal_optical_phonon_meV": 70}, "masses_of_one_band_and_valley_in_HSE06": {"electron": {"density_of_states": 0.25, "harmonic_mean": 0.25}, "hole": {"density_of_states": 1.7, "harmonic_mean": 0.7}}}, "notes_on_the_results": {"notes_with_values_in_HSE06_unless_they_name_another_method": ["Sn_Zn–H_i(+2) is never the lowest charge (a negative U), by at least 0.56 eV: +3 and +1 are equal at 1.47 eV from the valence band's edge.", "In the search for starts this pair at +2 lay above its separated parts at every Fermi level, so there it isn't bound, and would last only while they can't move."]}, "run_times": ["HSE06 relaxation and search for lower electronic states in our DFT code, 3 runs (141 atoms): 21 to 27 s each on one H100.", "HSE06 in our DFT code: both charges' relaxations, the points of both curves, and the searches for lower electronic states (141 atoms): 144 s on one H100.", "HSE06 relaxation of the perfect supercell, and band edges in the primitive cell, in our DFT code (140 atoms): 13 s on one H200.", "HSE06 electron–phonon couplings with the band edges in our DFT code (141 atoms): 122 s on one H100.", "DD-r²SCAN in our DFT code: both charges' relaxations, the points of both curves, and the searches for lower electronic states (141 atoms): 173 s on one H100.", "DD-r²SCAN relaxation of the perfect supercell, and band edges in the primitive cell, in our DFT code (140 atoms): 17 s on one H200.", "HISS in our DFT code: both charges' relaxations, the points of both curves, and the searches for lower electronic states (141 atoms): 202 s on one H100.", "HISS relaxation of the perfect supercell, and band edges in the primitive cell, in our DFT code (140 atoms): 26 s on one H200.", "r²SCAN in our DFT code: both charges' relaxations, the points of both curves, and the searches for lower electronic states (141 atoms): 702 s on 32 vCPUs (AMD EPYC 9755).", "r²SCAN relaxation of the perfect supercell, and band edges in the primitive cell, in our DFT code (140 atoms): 12 s on 32 vCPUs (AMD EPYC)."]}